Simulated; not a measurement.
{"formula": "Fr2USe3", "space_group": "Cmcm", "property": "altermagnetism and spin splitting", "method": {"name": "r²SCAN+rVV10", "program": "dft", "known_error": "Its classing of a given order agreed with a second analysis for all 137 antiferromagnets in our tests, so it is as sure as the calculated order and structure."}, "notes": ["These values belong to the calculated collinear order, which may well not be the real one, and another order would have others.", "The values leave out spin–orbit coupling.", "The remaining notes are on the crystal's structure and ground state.", "Nearly all the compounds of Fr from which the hull is built are copies of like elements' compounds, so a missing competing phase is likelier than usual.", "A partly filled 5f shell has several states in r²SCAN, and a calculation can end in one that is up to 0.1 eV per atom above the lowest, with another gap and another ranking of the magnetic orders.", "The moments on uranium are the spins alone, without the orbital moment, which opposes the spin and is usually as large or larger. The real moments on uranium, and their order, may be quite different, or they may vanish.", "r²SCAN puts the filled 5f levels of uranium too high and the empty ones too low, so the real gap may be much wider than r²SCAN's.", "With spin–orbit coupling a gap in r²SCAN+rVV10 is usually too narrow, so it needn't be nearer the real one than the gap without.", "r²SCAN+rVV10 can choose the wrong magnetic order, or give one to a crystal that really has none."], "structure": {"cell": {"a": 13.442, "b": 9.796, "c": 7.606}, "sites": [["Fr", "8g", 0.1542, 0.1616, 0.25], ["U", "4c", 0, 0.5825, 0.25], ["Se", "4c", 0, 0.8528, 0.25], ["Se", "8e", 0.3601, 0, 0]], "relaxed_in": "r²SCAN+rVV10", "starting_structure": "a guess, made by putting other elements into another crystal's structure, with its cell estimated from like compounds, by learned potentials and a fit to DFT's volumes"}, "values": {"is_altermagnet": false, "largest_spin_moment_within_a_sphere_μB": 1.89}, "ground_state": {"method": "r²SCAN+rVV10", "program": "dft", "energy_above_hull_meV_per_atom": 0, "magnetic_order": "antiferromagnetic"}, "notes_on_the_results": {"notes": ["In the calculated order, spins are opposed in all of the U–U pairs at 4.13 Å. The real crystal's pattern can be another.", "It isn't an altermagnet, since an inversion takes one spin's atoms to the other's, which makes the two spins' bands the same at every k-point. None of the orders that were searched is one."]}}